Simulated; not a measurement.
{"series": "La in place of the oxide's cation at the interface, for orthorhombic Hf₀.₅Zr₀.₅O₂ between electrodes, by the electrode", "what_changes": "the electrode", "about": "These values are gathered from the members' own records, and the series may have further members that aren't given here. A pair of members is compared in the methods that have both. The methods disagree on it if two put it in opposite orders, each by more than any stated margin, and it's otherwise too close to tell if one is within that margin. Signs are counted likewise. A percentage is null where the mean size is within the margin. Agreement between methods doesn't show that they're right.", "quantities": [{"quantity": "the formation energy at the electrode's Fermi level, with atoms from their elements, in eV"}, {"quantity": "the shift of the electron barrier at the nearer interface, scaled in proportion to 10¹⁴ defects per cm², in eV", "methods_and_checks": ["Plane-wave PAW DFT, with waves that fade out about a cutoff of 510 eV and end at 561, a shifted 2×2×1 k-mesh and 0.2 eV of Gaussian smearing, extrapolated to none. The meta-GGA r²SCAN relaxed all the atoms, and so did the screened hybrid HSE06 for a defect that was put over 3.5 Å into the oxide. The other values, with the meta-GGA LAK's and the GGA PBEsol's, are single points on r²SCAN's structures. Each functional's last run had a search for lower electronic states, and a free spin unless a note says otherwise. A hybrid gives the oxide the widest gap of these, and is the least suited to the metal. Against 10 measured barriers for electrons, in stacks with stoichiometric interfaces, HSE06 was 1.34 eV off on average (42% of their size), mostly too low. That failed our check, as it did no better between like cases than predicting no change. Against 8 measured barriers for electrons, in stacks with oxidised interfaces, HSE06 was 0.80 eV off on average (25% of their size), mostly too low. That failed our check, as it did no better between like cases than predicting no change. A defect's shift of the barrier had the measured sign in 9 of 9 cases in HSE06, as a median over sites, though 7 of those medians were under 0.1 eV. No formation energy or size of a shift was checked. The members also differ in their sites' own bonding. Each stack has its own density, of 6 to 11 × 10¹³ defects per cm², and no energy is corrected to a lone defect."], "members": [{"member": "TiN(111) with 5.6 more O per nm², 2.8 Å from the electrode's outer plane at interface 1, where Hf163 had seven O", "note": "In LAK, r²SCAN and PBEsol the oxide's inner atoms hold a little charge at the Fermi level, in the tails of the electrode's states or in states of their own. The clean oxide has filled states of its own in its gap, 1.1 eV under the Fermi level in r²SCAN. With a free spin HSE06 makes a false magnet of this electrode (0.19 μB on its average atom), so its values here have no spin. The oxide's first layer at interface 1 is polarised the other way, which makes a head-to-head wall about 5 Å in, with an extra O atom. The Zr atoms at the head-to-head wall can trap electrons, which then count in the charge state of a defect beside them.", "LAK": 0.16, "PBEsol": 0.13}, {"member": "TiN(111) with 5.6 more O per nm², 2.9 Å from the electrode's outer plane at interface 2, where Zr342 had six O", "note": "In LAK, r²SCAN and PBEsol the oxide's inner atoms hold a little charge at the Fermi level, in the tails of the electrode's states or in states of their own. The clean oxide has filled states of its own in its gap, 1.1 eV under the Fermi level in r²SCAN. With a free spin HSE06 makes a false magnet of this electrode (0.19 μB on its average atom), so its values here have no spin. The oxide's first layer at interface 1 is polarised the other way, which makes a head-to-head wall about 5 Å in, with an extra O atom. The Zr atoms at the head-to-head wall can trap electrons, which then count in the charge state of a defect beside them.", "LAK": 0.21, "PBEsol": 0.19}, {"member": "TiN(111), 2.5 Å from the electrode's outer plane at interface 1, where Zr160 had six O", "note": "In HSE06, LAK, r²SCAN and PBEsol the oxide's inner atoms hold a little charge at the Fermi level, in the tails of the electrode's states or in states of their own. With a free spin HSE06 makes a false magnet of this electrode (0.10 μB on its average atom), so its values here have no spin. In LAK and r²SCAN the spins of far atoms differ from the clean stack's, which adds noise to that energy.", "LAK": 0.02, "PBEsol": 0.02}, {"member": "W(001) with 6.0 more O per nm², 2.7 Å from the electrode's outer plane at interface 1, where Zr93 had seven O", "note": "In r²SCAN the bonding also changed over 5 Å from the defect (W69–O79 and W69–O264), which is particular to this model, and the bands' shifts include that dipole. Atoms there moved by up to 1.2 Å, so in another cell the energy could differ by half an eV or more. The barrier's shift is this form's, and not the defect's in general. In r²SCAN another form, in which no atom has left its site, is 0.15 eV higher, and at this cell's density shifts it by −0.08 eV instead of −0.18. In LAK the spins of far atoms differ from the clean stack's, which adds noise to that energy. ", "LAK": -0.25, "PBEsol": -0.24}, {"member": "W(001), 2.4 Å from the electrode's outer plane at interface 1, where Hf92 had six O", "note": "In r²SCAN O83 has left its site, 1.6 Å from the electrode's outer plane at interface 1, for a place 1.9 Å away and 1.8 Å from the electrode's outer plane at interface 1. So the values are of the defect together with that rearrangement. In PBEsol the oxide's inner atoms hold a little charge at the Fermi level, in the tails of the electrode's states or in states of their own. At interface 2 the electrode has drawn O outwards, so that the oxide's outer layers there are rebuilt and have O vacancies of their own.", "LAK": 0.07, "PBEsol": 0.08}], "agreement": {"margin": 0.02, "all methods": {"on_each_member's_sign": {"agree": 4, "disagree": 0, "too_close_to_tell": 1}, "on_each_pair's_order": {"agree": 10, "disagree": 0}}}}]}